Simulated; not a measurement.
{"property": "core-level binding energies and their shifts (XPS)", "surface": "bare wurtzite ZnO(10-10)", "species": "MoF6 (molybdenum hexafluoride), after a reaction on the surface. It is split into F5MoO (with O from the slab, bonded to the surface's Zn) and F (bonded to the surface's Zn). Within the adsorbate 1 Mo–F bond opened. Within the slab 3 Zn–O bonds opened.", "structure_from": "r²SCAN+rVV10 in our DFT code relaxed it, after a search with a learned potential. That search was for the whole adsorbate and met this product on the way, so other products may lie lower, and the barrier to it wasn't calculated. In that functional it lies at -2.94 eV from the clean slab and the free adsorbate.", "series": ["Core levels of the products of the adsorption of compounds of Mo on bare wurtzite ZnO(10-10), changing the ligands", "Core levels of the products of the adsorption of the compounds MF6 on bare wurtzite ZnO(10-10), changing the central atom M", "Core levels of the products of the adsorption of MoF6 on the bare nonpolar faces of hexagonal semiconductors, changing the compound", "Core levels of the products of the adsorption of MoF6 on bare oxides, changing the oxide", "Core levels of the products of the adsorption of MoF6 on wurtzite ZnO(10-10), changing how the surface is ended"], "slab": "The slab was cut from the bulk crystal, with 4 bilayers, of which the lowest 2 are held. Its back is bare and relaxed. Here its cell has 64 Zn, 64 O, Mo and 6 F in all, on 1.34 nm², which makes 0.75 of the added species per nm².", "definition": "A binding energy is the energy that takes one electron out of that atom's core shell, with the other electrons relaxed and the nuclei held, as in the main line of an X-ray photoelectron spectrum (XPS). It counts from the clean face's vacuum level, with the substrate's own lines held where they are on the clean face, as spectra are aligned in practice. A measured spectrum counts from the sample's Fermi level, and so lies several eV lower, so it's the distances between the lines here, the substrate's included, that compare with one. A shift is this line less the other, so that a positive one is a higher binding energy. Its initial-state part is the change in the depth of the shell's Kohn–Sham level without a hole, and its final-state part is the rest, which is negative where the hole is better screened. Satellites, multiplets and vibrations are left out.", "method": "Plane-wave PAW DFT in VASP 6.6.1, in r²SCAN, HSE06 and PBEsol, all on that one structure, with a cutoff of 450 eV, real-space projectors, Gaussian smearing of 0.05 eV, the Γ point, and the Coulomb kernel cut off across the vacuum. The PAW files are Zn, O, Mo_sv and F. Each energy is the difference of two self-consistent total energies, with and without the hole (ΔSCF). The hole is spherical and has no spin, and the rest of the core is frozen. The runs have no spin. The electron leaves the slab. Our own classical correction turns the thin slab, with a hole in every cell, into a thick solid with one hole. It treats the hole as a charge in a layered dielectric (after Komsa and Pasquarello, Phys. Rev. Lett. 110, 095505, 2013), whose permittivity is the slab's own answer to a field in r²SCAN. With a hole the bands' fillings are held, with few or no empty bands, so VASP's warnings of too few bands and of their order are expected. The energy is minimised until a step gains under 3 meV, or for at most 16 steps (twice, if those still gain over 30), in PBEsol from the ground state's orbitals, and then in each other functional from the last one's. That aims at the state which grows out of the ground state, though where the hole pulls an empty level down, electrons can drift into it. Charges are Bader's, from critic2, and count the hole's own. They're only a rough guide to a shift, since a hole makes its atom's basin swell, and the border between two atoms of one element moves easily. So a species' gain of Bader electrons overstates what the hole draws from the slab, most of all where its atom is bonded to the surface. A bond here is a distance within about 0.4 Å of the sum of two covalent radii.", "scale": "", "known_errors": "Our lab check was on OH, water and small molecules on oxides, half of them on TiO₂. r²SCAN missed 14 measured shifts between two lines of one element in one sample by 0.30 eV on average, or 11% of their mean size (HSE06 by 0.31 eV and PBEsol by 0.29 eV), and by 1.1 at most, and had the right sign in 14 of the 14 of 0.2 eV or more. It missed 4 distances between lines of unlike elements by 0.34 eV on average, or 0.16% (HSE06 by 0.26 eV and PBEsol by 0.53 eV), and by 0.5 at most. That met our own marks. It had no case like this one, with such a species on this sort of substrate, so these values' errors may be larger. A transition metal's own line in a compound is less sure: r²SCAN missed 6 measured shifts of Ti, Cr, Fe and Co between gases by 0.45 eV on average, or 18% (HSE06 by 0.30 eV). The scale of Mo and Zn is set in a metallic crystal, and carries over to other materials less well. On such scales r²SCAN's binding energies of gases were off from measurements by -0.1 to +0.1 eV for Sn, -1.2 to -0.3 eV for Ti, -1.1 to -0.3 eV for Cr, +0.3 to +0.4 eV for Fe and +0.2 to +0.9 eV for Co (at most 0.3%), and no other element was tested. A distance between such a line and another element's has that error too, and shifts between like compounds should be surer. On the molecules by which we chose the PAW files, r²SCAN's shifts differed on average from those of all-electron PySCF, whose whole core relaxes, by 0.17 eV for Mo (3%; 4 molecules; 0.04 eV in the final-state part alone), 0.03 eV for F (3%; 8 molecules; 0.01 eV in the final-state part alone), 0.14 eV for Zn (6%; 3 molecules; 0.29 eV in the final-state part alone) and 0.03 eV for O (2%; 8 molecules; 0.05 eV in the final-state part alone). In tests on a few insulators and semiconductors, a line moved by 0.03 eV on average and 0.16 at most with the holes twice as far apart, at the same coverage (21 holes, in PBEsol); by 0.03 eV on average and 0.10 at most with a thicker slab (9 holes, in PBEsol); by 0.01 eV on average and 0.08 at most with a finer k-mesh (15 holes, in PBEsol); by 0.03 eV on average and 0.13 at most with a cutoff of 600 eV and exact projectors (9 holes, in r²SCAN). Between our thin slabs of one compound, the distance of the substrate's own lines from each other varies by up to about 0.4 eV (0.7 in SrTiO₃). No shift of a surface species from a free molecule was checked against measurements, and such a one also has the error of the face's vacuum level. The lines are for this coverage, and include the field of the species in the other cells. In three PBEsol tests outside metals, a quarter of the coverage moved a line by 0.14 to 0.37 eV, or 14 to 27% of the species' change to the vacuum level. A line also depends on its structure: bonds 0.02 Å shorter moved one molecule's Hf 4f by 0.22 eV.", "substrate": {"about": "Its own lines are of a hole on one atom near the clean slab's middle, which is only 5 Å under its outermost atoms, moved by their initial-state shifts to the mean of that element's atoms there.", "binding_energy_eV": {"Zn 2p3/2": {"r²SCAN": 1026.1, "HSE06": 1026.16, "PBEsol": 1026.03}, "O 1s": {"r²SCAN": 535.47, "HSE06": 535.37, "PBEsol": 535.62}}, "electronic_permittivity_in_the_slab's_middle_in_r²SCAN": 4.6, "change_of_the_vacuum_level_from_the_clean_face's_in_r²SCAN_eV": 0.64}, "lines": [{"line": "Mo 3d5/2", "atom": "Mo1", "which_is": "Mo in F5Mo, bonded to 5 F, and to O of the surface", "atoms_like_it_with_itself": 1, "bond_lengths_ang": {"F": [1.83, 1.84, 1.85, 2.01, 2.09], "surface O": [1.66]}, "height_over_the_clean_face's_outermost_heavy_atom_ang": 3.3, "binding_energy_eV": {"r²SCAN": null, "HSE06": null, "PBEsol": null}}, {"line": "F 1s", "atom": "F2", "which_is": "F, bonded to 3 Zn of the surface", "atoms_like_it_with_itself": 1, "bond_lengths_ang": {"surface Zn": [2.02, 2.04, 2.05]}, "height_over_the_clean_face's_outermost_heavy_atom_ang": -0.2, "binding_energy_eV": {"r²SCAN": 690.33, "HSE06": 690.25, "PBEsol": 690.23}, "shifts": [{"from": "free MoF6's F bonded to Mo", "eV": {"r²SCAN": -2.81, "HSE06": -2.96, "PBEsol": -2.87}, "initial-state_part_in_r²SCAN_eV": -1.6, "final-state_part_in_r²SCAN_eV": -1.21}], "in_r²SCAN": {"bader_charge_without_and_with_the_hole_e": [-0.78, -0.05], "species'_gain_of_bader_electrons_with_the_hole": 0.29, "correction_for_the_hole's_images_already_included_eV": 2.42}}, {"line": "F 1s", "atom": "F3", "which_is": "F in F5Mo, bonded to Mo, and to Zn of the surface", "atoms_like_it_with_itself": 1, "bond_lengths_ang": {"Mo": [2.09], "surface Zn": [1.94]}, "height_over_the_clean_face's_outermost_heavy_atom_ang": 1.7, "binding_energy_eV": {"r²SCAN": 689.73, "HSE06": 689.7, "PBEsol": 689.65}, "shifts": [{"from": "free MoF6's F bonded to Mo", "eV": {"r²SCAN": -3.41, "HSE06": -3.51, "PBEsol": -3.44}, "initial-state_part_in_r²SCAN_eV": -2.58, "final-state_part_in_r²SCAN_eV": -0.83}], "in_r²SCAN": {"bader_charge_without_and_with_the_hole_e": [-0.74, -0.02], "species'_gain_of_bader_electrons_with_the_hole": 0.29, "correction_for_the_hole's_images_already_included_eV": 2.78}}, {"line": "F 1s", "atom": "F4", "which_is": "F in F5Mo, bonded to Mo, and to Zn of the surface", "atoms_like_it_with_itself": 1, "bond_lengths_ang": {"Mo": [2.01], "surface Zn": [1.94]}, "height_over_the_clean_face's_outermost_heavy_atom_ang": 1.8, "binding_energy_eV": {"r²SCAN": 690.86, "HSE06": 690.88, "PBEsol": 690.75}, "shifts": [{"from": "free MoF6's F bonded to Mo", "eV": {"r²SCAN": -2.28, "HSE06": -2.33, "PBEsol": -2.35}, "initial-state_part_in_r²SCAN_eV": -1.48, "final-state_part_in_r²SCAN_eV": -0.8}], "in_r²SCAN": {"bader_charge_without_and_with_the_hole_e": [-0.7, 0.0], "species'_gain_of_bader_electrons_with_the_hole": 0.22, "correction_for_the_hole's_images_already_included_eV": 2.8}}, {"line": "F 1s", "atom": "F5", "which_is": "F in F5Mo, bonded to Mo", "atoms_like_it_with_itself": 2, "bond_lengths_ang": {"Mo": [1.85]}, "height_over_the_clean_face's_outermost_heavy_atom_ang": 3.0, "rerun": "So r²SCAN and HSE06 were run again from r²SCAN's own ground state, which stops sooner, with less of that transfer, and those are the values here. Where a transfer is real, the first value may be the better one. PBEsol's correction for the images takes the new dipole too. At first r²SCAN gave 690.25 eV.", "doubt": "Its energy was slow to settle, probably as electrons drifted into a level that the hole pulls down. So every functional's value may include some or all of that transfer, and a measured line may be split, or lie higher. ", "binding_energy_eV": {"r²SCAN": 690.53, "HSE06": 690.59, "PBEsol": 690.43}, "shifts": [{"from": "free MoF6's F bonded to Mo", "eV": {"r²SCAN": -2.61, "HSE06": -2.62, "PBEsol": -2.66}, "initial-state_part_in_r²SCAN_eV": -1.62, "final-state_part_in_r²SCAN_eV": -0.99}], "in_r²SCAN": {"bader_charge_without_and_with_the_hole_e": [-0.58, 0.05], "species'_gain_of_bader_electrons_with_the_hole": 0.26, "range_of_the_like_atoms'_initial-state_shifts_from_this_one_eV": [0.0, 0.06], "correction_for_the_hole's_images_already_included_eV": 2.94}}, {"line": "F 1s", "atom": "F6", "which_is": "F in F5Mo, bonded to Mo", "atoms_like_it_with_itself": 1, "bond_lengths_ang": {"Mo": [1.83]}, "height_over_the_clean_face's_outermost_heavy_atom_ang": 4.4, "rerun": "So r²SCAN and HSE06 were run again from r²SCAN's own ground state, which stops sooner, with less of that transfer, and those are the values here. Where a transfer is real, the first value may be the better one. PBEsol's correction for the images takes the new dipole too. At first r²SCAN gave 690.61 eV.", "doubt": "Its energy was slow to settle, probably as electrons drifted into a level that the hole pulls down. So every functional's value may include some or all of that transfer, and a measured line may be split, or lie higher. ", "binding_energy_eV": {"r²SCAN": 691.01, "HSE06": 691.06, "PBEsol": 690.9}, "shifts": [{"from": "free MoF6's F bonded to Mo", "eV": {"r²SCAN": -2.14, "HSE06": -2.15, "PBEsol": -2.2}, "initial-state_part_in_r²SCAN_eV": -1.19, "final-state_part_in_r²SCAN_eV": -0.95}], "in_r²SCAN": {"bader_charge_without_and_with_the_hole_e": [-0.56, 0.07], "species'_gain_of_bader_electrons_with_the_hole": 0.28, "correction_for_the_hole's_images_already_included_eV": 3.04}}, {"line": "Zn 2p3/2", "atom": "Zn7", "which_is": "surface Zn bonded to 2 O, and to 2 F of the species", "atoms_like_it_with_itself": 1, "bond_lengths_ang": {"O": [1.89, 1.91], "species F": [1.94, 2.05]}, "height_over_the_clean_face's_outermost_heavy_atom_ang": -0.1, "binding_energy_eV": {"r²SCAN": 1027.05, "HSE06": 1027.18, "PBEsol": 1026.9}, "shifts": [{"from": "the substrate's own line", "eV": {"r²SCAN": 0.94, "HSE06": 1.01, "PBEsol": 0.87}, "initial-state_part_in_r²SCAN_eV": 0.5, "final-state_part_in_r²SCAN_eV": 0.44}], "in_r²SCAN": {"bader_charge_without_and_with_the_hole_e": [1.36, 1.97], "correction_for_the_hole's_images_already_included_eV": 2.47}}, {"line": "O 1s", "atom": "O8", "which_is": "surface O bonded to Mo of the species", "atoms_like_it_with_itself": 1, "bond_lengths_ang": {"species Mo": [1.66]}, "height_over_the_clean_face's_outermost_heavy_atom_ang": 4.5, "rerun": "So r²SCAN and HSE06 were run again from r²SCAN's own ground state, which stops sooner, with less of that transfer, and those are the values here. Where a transfer is real, the first value may be the better one. PBEsol's correction for the images takes the new dipole too. At first r²SCAN gave 536.89 eV.", "doubt": "Its energy was slow to settle, probably as electrons drifted into a level that the hole pulls down. So every functional's value may include some or all of that transfer, and a measured line may be split, or lie higher. ", "binding_energy_eV": {"r²SCAN": 537.28, "HSE06": 537.55, "PBEsol": 537.15}, "shifts": [{"from": "the substrate's own line", "eV": {"r²SCAN": 1.81, "HSE06": 2.18, "PBEsol": 1.54}, "initial-state_part_in_r²SCAN_eV": 1.34, "final-state_part_in_r²SCAN_eV": 0.47}], "in_r²SCAN": {"bader_charge_without_and_with_the_hole_e": [-0.69, -0.44], "correction_for_the_hole's_images_already_included_eV": 2.89}}, {"line": "Zn 2p3/2", "atom": "Zn9", "which_is": "surface Zn bonded to 3 O, and to F of the species", "atoms_like_it_with_itself": 3, "bond_lengths_ang": {"O": [1.86, 1.95, 1.96], "species F": [2.04]}, "height_over_the_clean_face's_outermost_heavy_atom_ang": -1.0, "binding_energy_eV": {"r²SCAN": 1026.31, "HSE06": 1026.4, "PBEsol": 1026.23}, "shifts": [{"from": "the substrate's own line", "eV": {"r²SCAN": 0.21, "HSE06": 0.23, "PBEsol": 0.2}, "initial-state_part_in_r²SCAN_eV": -0.02, "final-state_part_in_r²SCAN_eV": 0.23}], "in_r²SCAN": {"bader_charge_without_and_with_the_hole_e": [1.3, 1.9], "range_of_the_like_atoms'_initial-state_shifts_from_this_one_eV": [-0.27, 0.16], "correction_for_the_hole's_images_already_included_eV": 2.36}}], "agreement_of_the_functionals": {"shifts_whose_sign_they_agree_on": 8, "shifts_whose_sign_they_disagree_on": 0, "their_mean_span": "0.16 eV, or 8% of the shifts' mean size"}, "clean_face's_top_atoms'_binding_energies_in_r²SCAN_eV": ["O bonded to 3 Zn, 0.0 Å deep: 534.74", "Zn bonded to 3 O, 0.3 Å deep: 1026.92", "Zn bonded to 4 O, 0.8 Å deep: 1025.75", "O bonded to 4 Zn, 1.0 Å deep: 535.83"], "structure": {"about": "In Å, with z along the outward normal. The atoms with lines are numbered, and the rest of the species and the slab's nearest atoms follow.", "cell_ang": [[12.903, 0.0, 0.0], [0.0, 10.392, 0.0], [0.0, 0.0, 24.0]], "atoms": ["Mo1 0.00 0.00 0.00", "F2 -1.41 2.49 -3.50", "F3 1.33 -0.09 -1.61", "F4 -1.34 0.23 -1.48", "F5 0.26 1.81 -0.27", "F6 1.48 -0.20 1.05", "Zn7 -1.38 0.44 -3.41", "O8 -1.17 0.10 1.18", "Zn9 0.34 3.18 -4.28", "F -0.16 -1.79 -0.40", "O 1.82 2.59 -3.32", "O 0.24 0.02 -4.31", "O -3.03 0.02 -4.27", "Zn 1.81 0.71 -3.31", "O 0.16 5.13 -4.28", "O 0.20 2.57 -6.14", "Zn -3.12 3.24 -4.27", "O -1.40 7.89 -3.39", "Zn 0.27 8.45 -4.15", "Zn -3.05 8.43 -4.18", "O -3.01 2.58 -6.11", "Zn 3.44 3.15 -4.13", "Zn 1.85 3.18 -7.01", "Zn 1.82 5.90 -3.67", "O 1.82 7.71 -3.36", "Zn 0.22 0.60 -6.17", "O -2.98 5.17 -4.27", "O -4.60 2.61 -3.29", "Zn -3.00 0.60 -6.18", "Zn -1.41 3.20 -7.03", "Zn 0.21 5.82 -6.20", "Zn -4.65 0.79 -3.62", "O 3.39 -0.03 -4.23", "Zn -1.38 6.07 -3.67"]}, "run_times": ["the ground state of a slab in VASP, in PBEsol and then r²SCAN and then HSE06, with its answer to a field (135 atoms): 3,263 s on 16 vCPUs (Intel Xeon).", "a core hole of a slab in VASP, in PBEsol and then r²SCAN and then HSE06, 9 runs (135 atoms): 2,563 to 5,454 s each on 16 vCPUs (AMD EPYC, Intel Xeon).", "a core hole of a slab in VASP, in r²SCAN and then HSE06, 4 runs (135 atoms): 3,205 to 4,990 s each on 16 vCPUs (AMD EPYC, Intel Xeon)."]}